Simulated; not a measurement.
{"property": "binding energies and charge levels of a defect pair", "host": "wurtzite AlN", "formula": "AlN", "space_group": "P6_3mc", "defect": "C on a site of N next to a vacancy of Al", "symbol": "C_N–v_Al", "method": "The defects' values and the gaps are calculated by DFT, and not measured. The main ones are the hybrid HSE06's, with PBE0's and r²SCAN's beside them where those were obtained. The program is the DFT code (and for some runs version 0.2.0), a plane-wave PAW code, at 420 eV, with one mean-value k-point in each supercell. In every functional the cell is held at r²SCAN's lattice, and the host's sites and the distances between them are r²SCAN's. At each charge r²SCAN relaxed many starts in the small cell (sites, bonds made or broken, spins and random moves), and the best of those in the main cell. HSE06 then relaxed the best few at the charges that might be stable, with further starts where a carrier might settle on one atom. PBE0, whose gap is wider, relaxed HSE06's lowest states again. Charged cells have Kumagai and Oba's correction (Phys. Rev. B 89, 195205), by our own code, with the static permittivity. Band edges are the perfect crystal's in the same functional, a hybrid's from a coarse mesh plus r²SCAN's change to a fine one, and they aren't shifted to the measured gap. As a check of the size, r²SCAN's lowest structures were relaxed again in the large cell. There is no spin–orbit coupling, dispersion term or vibrational energy. Each run's spin is collinear and fixed. Open shells with no net spin were tried only on dangling bonds in a covalent crystal, or where some moments had turned over by themselves. Holes on separate anions were mostly tried only with parallel spins, so their net spin is undecided.", "known_error": "Against 60 measured levels of pairs, most of them in Si and none a deep one in an oxide, this method's HSE06 missed by 0.09 eV on average and by at most 0.42, so close levels or spins may be in the wrong order, and 14 of the 60 came out metastable or at or beyond a band's edge. Against 18 measured binding energies HSE06 missed by 0.21 eV on average and by at most 0.74, nearly always binding too strongly. Other functionals' values weren't checked against measurements. Levels in wide-gap oxides and nitrides are probably less sure, since they move with the share of exact exchange. The large cell moved about 95% of r²SCAN's levels and bindings by 0.09 eV or less, though it tends to move a layered host's further. Searching 61 defects again, with three times the random moves, found a lower state in HSE06 for 5 of them, by 0.2 to 0.5 eV, and at 7 of 183 stable charges.", "definitions": "The two parts are nearest neighbours of their kinds of site, and an interstitial lies beside its partner or on an atom beside it. A binding energy is the separate parts' energy less the pair's, so it's positive where they attract. At a fixed charge the parts share it in the cheapest way that their counted states allow, which may leave a hole (h⁺) or an electron (e⁻) to the crystal. At a given Fermi level each has its own stable charge, and electrons come and go at that level. A neutral defect is the lowest of its neutral state and its charged ones with their carriers given to the crystal, at the band's edge or self-trapped. Each charge has the lowest sites, shape and spin that were found for it, so a level may join states on unlike sites. Levels are thermodynamic. Stable charges, structures and unlabelled values are HSE06's. A level at or just beyond an edge is of a localised state, and may lie inside the real gap, above all where HSE06's is too narrow. Another functional's values are for the same charges, from its own valence band, and may lie outside its own gap. They're left out where no such state was obtained in it, or its lowest isn't counted. A state isn't counted if a carrier has over 30% of its weight spread on the far half of the atoms, so shallow, hydrogen-like levels are missing, and such a donor or acceptor shows as charged across the gap. Nor is one in which the host breaks down at an extreme charge, by joining its anions with more holes than the parts bring or by further atoms leaving their sites, though most that have a milder charge's shape do count, as do most pairs with v_O at +2. Such states weren't searched in full. A state's energy is its cell's less the perfect cell's, with its electrons exchanged at the valence band's top and no reservoir for its atoms. Its nearest atoms are in Å from its middle. An atom's moment is the spin in its share of the cell, which can be a neighbour's dangling bond's. A small v is a vacancy.", "notes_with_values_in_HSE06_unless_they_name_another_method": ["Some of these results are doubtful; see the notes after them."], "band_gap_eV": {"HSE06": 5.6, "PBE0": 6.32, "r2SCAN": 4.88}, "binding_energies": {"at_fixed_charge": [{"reaction": "C_N(+4) + v_Al(+1) → C_N–v_Al(+5)", "binding_eV": {"HSE06": 6.82, "PBE0": 6.81, "r2SCAN": 6.35, "r2SCAN_in_the_large_cell": 6.52}}, {"reaction": "C_N(+3) + v_Al(+1) → C_N–v_Al(+4)", "binding_eV": {"HSE06": 7.17, "PBE0": 7.16, "r2SCAN": 6.68, "r2SCAN_in_the_large_cell": 6.76}}, {"reaction": "C_N(+1) + v_Al(+1) + h⁺ → C_N–v_Al(+3)", "binding_eV": {"HSE06": 6.66}}, {"reaction": "C_N(+1) + v_Al(+1) → C_N–v_Al(+2)", "binding_eV": {"HSE06": 5.75, "PBE0": 5.75, "r2SCAN": 4.88, "r2SCAN_in_the_large_cell": 4.78}}, {"reaction": "C_N(-1) + v_Al(-1) → C_N–v_Al(-2)", "binding_eV": {"HSE06": 0.64, "PBE0": 0.64, "r2SCAN": 0.55, "r2SCAN_in_the_large_cell": 0.6}}, {"reaction": "C_N(-1) + v_Al(-2) → C_N–v_Al(-3)", "binding_eV": {"HSE06": -0.13, "PBE0": -0.13, "r2SCAN": -0.16, "r2SCAN_in_the_large_cell": -0.13}}, {"reaction": "C_N(-1) + v_Al(-3) → C_N–v_Al(-4)", "binding_eV": {"HSE06": -1.99, "PBE0": -1.99, "r2SCAN": -1.98, "r2SCAN_in_the_large_cell": -1.93}}], "by_fermi_level_in_HSE06": [{"fermi_level": "the valence band's top", "reaction": "C_N(+5) + v_Al(+1) + e⁻ → C_N–v_Al(+5)", "binding_eV": {"HSE06": 6.71}}, {"fermi_level": "mid-gap", "reaction": "C_N(-1) + v_Al(-2) → C_N–v_Al(-2) + e⁻", "binding_eV": {"HSE06": 0.24}}, {"fermi_level": "the conduction band's bottom", "reaction": "C_N(-1) + v_Al(-3) → C_N–v_Al(-4)", "binding_eV": {"HSE06": -1.99}}], "between_neutral_defects_in_HSE06": {"binding_eV": {"HSE06": 2.1}, "with_their_carriers_in_the_crystal": []}, "further_apart_in_r2SCAN": {"charge": -4, "about": "Some pairings beyond nearest neighbours, on the nearest pair's kinds of site, each relaxed once at its spin, with no search. A negative energy means that it's bound more strongly.", "pairings": [{"sites_apart_Å": 3.08, "energy_above_the_nearest_pair_eV": {"r2SCAN": -0.55}}, {"sites_apart_Å": 3.64, "energy_above_the_nearest_pair_eV": {"r2SCAN": -0.78}}, {"sites_apart_Å": 3.64, "energy_above_the_nearest_pair_eV": {"r2SCAN": -0.71}}, {"sites_apart_Å": 4.37, "energy_above_the_nearest_pair_eV": {"r2SCAN": -0.92}}, {"sites_apart_Å": 4.37, "energy_above_the_nearest_pair_eV": {"r2SCAN": -0.78}}, {"sites_apart_Å": 4.37, "energy_above_the_nearest_pair_eV": {"r2SCAN": -0.77}}]}}, "stable_charges_in_HSE06": [5, 4, 3, 2, -2, -3, -4], "charge_transition_levels": [{"transition": "(+5/+4)", "above_valence_band_eV": {"HSE06": 0.08, "PBE0": 0.46, "r2SCAN": -0.45, "r2SCAN_in_the_large_cell": -0.39}, "below_conduction_band_in_HSE06_eV": 5.52}, {"transition": "(+4/+3)", "above_valence_band_eV": {"HSE06": 0.87, "PBE0": 1.23}, "below_conduction_band_in_HSE06_eV": 4.73}, {"transition": "(+3/+2)", "above_valence_band_eV": {"HSE06": 0.92, "PBE0": 1.29}, "below_conduction_band_in_HSE06_eV": 4.68}, {"transition": "(+2/-2)", "above_valence_band_eV": {"HSE06": 2.64, "PBE0": 3.01, "r2SCAN": 1.91, "r2SCAN_in_the_large_cell": 1.87}, "below_conduction_band_in_HSE06_eV": 2.96}, {"transition": "(-2/-3)", "above_valence_band_eV": {"HSE06": 3.17, "PBE0": 3.54, "r2SCAN": 2.65, "r2SCAN_in_the_large_cell": 2.69}, "below_conduction_band_in_HSE06_eV": 2.43}, {"transition": "(-3/-4)", "above_valence_band_eV": {"HSE06": 4.71, "PBE0": 5.09, "r2SCAN": 4.2, "r2SCAN_in_the_large_cell": 4.14}, "below_conduction_band_in_HSE06_eV": 0.89}], "levels_of_metastable_charges_between": [{"transition": "(+2/+1)", "above_valence_band_eV": {"HSE06": 3.36, "r2SCAN": 2.53}, "below_conduction_band_in_HSE06_eV": 2.24}, {"transition": "(+1/0)", "above_valence_band_eV": {"HSE06": 2.01, "r2SCAN": 1.52}, "below_conduction_band_in_HSE06_eV": 3.59}, {"transition": "(0/-1)", "above_valence_band_eV": {"HSE06": 2.77, "r2SCAN": 1.66}, "below_conduction_band_in_HSE06_eV": 2.83}, {"transition": "(-1/-2)", "above_valence_band_eV": {"HSE06": 2.4, "r2SCAN": 1.92}, "below_conduction_band_in_HSE06_eV": 3.19}], "parts_alone": {"C_N": {"stable_charges_in_HSE06": [5, 4, 1, 0, -1], "charge_transition_levels": [{"transition": "(+5/+4)", "above_valence_band_eV": {"HSE06": 0.11, "PBE0": 0.48, "r2SCAN": -0.63, "r2SCAN_in_the_large_cell": -0.66}, "below_conduction_band_in_HSE06_eV": 5.49}, {"transition": "(+4/+1)", "above_valence_band_eV": {"HSE06": 0.26, "PBE0": 0.64, "r2SCAN": -0.43, "r2SCAN_in_the_large_cell": -0.46}, "below_conduction_band_in_HSE06_eV": 5.33}, {"transition": "(+1/0)", "above_valence_band_eV": {"HSE06": 0.71, "PBE0": 1.08, "r2SCAN": 0.24, "r2SCAN_in_the_large_cell": 0.24}, "below_conduction_band_in_HSE06_eV": 4.89}, {"transition": "(0/-1)", "above_valence_band_eV": {"HSE06": 1.69, "PBE0": 2.06, "r2SCAN": 1.22, "r2SCAN_in_the_large_cell": 1.22}, "below_conduction_band_in_HSE06_eV": 3.91}], "levels_of_metastable_charges_between": [{"transition": "(+4/+3)", "above_valence_band_eV": {"HSE06": 0.43, "PBE0": 0.81, "r2SCAN": -0.13, "r2SCAN_in_the_large_cell": -0.15}, "below_conduction_band_in_HSE06_eV": 5.16}, {"transition": "(+3/+2)", "above_valence_band_eV": {"HSE06": 0.47, "PBE0": 0.85, "r2SCAN": -0.67, "r2SCAN_in_the_large_cell": -0.75}, "below_conduction_band_in_HSE06_eV": 5.12}]}, "v_Al": {"stable_charges_in_HSE06": [1, 0, -1, -2, -3], "charge_transition_levels": [{"transition": "(+1/0)", "above_valence_band_eV": {"HSE06": 1.01, "PBE0": 1.41, "r2SCAN": 0.33, "r2SCAN_in_the_large_cell": 0.35}, "below_conduction_band_in_HSE06_eV": 4.59}, {"transition": "(0/-1)", "above_valence_band_eV": {"HSE06": 2.03, "PBE0": 2.39, "r2SCAN": 1.5, "r2SCAN_in_the_large_cell": 1.51}, "below_conduction_band_in_HSE06_eV": 3.57}, {"transition": "(-1/-2)", "above_valence_band_eV": {"HSE06": 2.4, "PBE0": 2.77, "r2SCAN": 1.94, "r2SCAN_in_the_large_cell": 1.96}, "below_conduction_band_in_HSE06_eV": 3.2}, {"transition": "(-2/-3)", "above_valence_band_eV": {"HSE06": 2.85, "PBE0": 3.22, "r2SCAN": 2.38, "r2SCAN_in_the_large_cell": 2.34}, "below_conduction_band_in_HSE06_eV": 2.75}]}}, "states": [{"method": "HSE06", "charge": 5, "stable_for_fermi_levels_eV": [0.0, 0.08], "net_spin_μB": 1, "structure": "One C lies between the sites, with 3 N at 1.37 to 1.44 Å and 2 Al at 2.30 Å. A 4-fold site of N is empty, 2.37 Å from the C. A 4-fold site of Al is empty, 1.20 Å from the C. The two empty sites are 1.89 Å apart. Of the host's other atoms, these have drawn together: N–Al from 3.08 to 2.15 Å and Al–N from 3.08 to 2.14 Å. Of the host's other atoms, these have drawn apart: Al–N from 1.90 to 3.28 Å. Its largest moments, in μB, are 0.82 on N.", "energy_eV": {"HSE06": 676.4}, "of_which_Kumagai_Oba_correction_eV": 4.062, "nearest_atoms": ["C 0.00 0.95 -0.52", "N -1.25 1.32 -0.10", "N 1.25 1.32 -0.10", "N 0.00 0.41 -1.86", "N 0.00 0.42 2.73", "Al 1.87 -2.47 0.68", "Al -1.88 -2.47 0.69", "Al -1.67 1.38 -2.05", "Al 1.67 1.38 -2.05", "Al 0.00 -1.34 -2.63", "Al 0.00 0.48 -5.14"]}, {"method": "HSE06", "charge": 4, "stable_for_fermi_levels_eV": [0.08, 0.87], "net_spin_μB": 0, "structure": "One C lies between the sites, with 3 N at 1.37 to 1.44 Å and 2 Al at 2.30 Å. A 4-fold site of Al is empty, 1.22 Å from the C. A 4-fold site of N is empty, 2.38 Å from the C. The two empty sites are 1.89 Å apart. Of the host's other atoms, these have drawn together: Al–N from 3.08 to 2.16 Å and Al–N from 3.08 to 2.14 Å. Of the host's other atoms, these have drawn apart: Al–N from 1.90 to 3.27 Å.", "energy_eV": {"HSE06": 676.481}, "of_which_Kumagai_Oba_correction_eV": 2.627, "nearest_atoms": ["C 0.83 0.48 -0.53", "N 0.53 1.75 -0.12", "N 1.78 -0.42 -0.13", "N 0.35 0.20 -1.87", "N 0.34 0.20 2.62", "Al -1.20 -2.84 0.70", "Al 0.35 2.13 -2.05", "Al -3.08 0.39 0.71", "Al 2.02 -0.76 -2.06", "Al -1.17 -0.67 -2.63", "Al 0.41 0.23 -5.14"]}, {"method": "HSE06", "charge": 3, "stable_for_fermi_levels_eV": [0.87, 0.92], "net_spin_μB": 1, "structure": "One C lies between the sites, with 3 N at 1.36 to 1.44 Å and 2 Al at 2.31 Å. A 4-fold site of N is empty, 2.40 Å from the C. A 4-fold site of Al is empty, 1.18 Å from the C. The two empty sites are 1.89 Å apart. Of the host's other atoms, these have drawn together: Al–N from 3.08 to 2.21 Å. Of the host's other atoms, these have drawn apart: Al–N from 1.90 to 3.34 Å. Its largest moments, in μB, are 0.22 on Al, 0.22 on Al and 0.21 on Al.", "energy_eV": {"HSE06": 677.35}, "of_which_Kumagai_Oba_correction_eV": 1.319, "nearest_atoms": ["C -0.84 0.49 -0.49", "N -0.55 1.76 -0.11", "N -1.80 -0.41 -0.11", "N -0.33 0.20 -1.81", "Al 1.29 -0.74 -2.03", "Al 1.24 -2.62 0.60", "Al 2.90 0.24 0.61", "N -0.34 0.20 2.62", "Al -0.34 2.12 -2.05", "Al -2.00 -0.76 -2.06", "Al -0.36 0.20 -5.14"], "next_state_found": {"method": "HSE06", "higher_by_eV": {"HSE06": 0.17}, "net_spin_μB": 1, "structure": "One C lies between the sites, with 3 N at 1.37 to 1.42 Å and 2 Al at 2.30 to 2.31 Å. A 4-fold site of N is empty, 2.40 Å from the C. A 4-fold site of Al is empty, 1.18 Å from the C. The two empty sites are 1.89 Å apart. Of the host's other atoms, these have drawn together: Al–N from 3.08 to 2.23 Å. Of the host's other atoms, these have drawn apart: Al–N from 1.90 to 3.34 Å. Its largest moments, in μB, are 0.81 on N."}}, {"method": "HSE06", "charge": 2, "stable_for_fermi_levels_eV": [0.92, 2.64], "net_spin_μB": 0, "structure": "One C lies between the sites, with 3 N at 1.37 to 1.43 Å and 2 Al at 2.30 Å. A 4-fold site of N is empty, 2.41 Å from the C. A 4-fold site of Al is empty, 1.19 Å from the C. The two empty sites are 1.89 Å apart. Of the host's other atoms, these have drawn together: Al–N from 3.08 to 2.23 Å. Of the host's other atoms, these have drawn apart: Al–N from 1.90 to 3.33 Å.", "energy_eV": {"HSE06": 678.266}, "of_which_Kumagai_Oba_correction_eV": 0.498, "nearest_atoms": ["C -0.85 0.49 -0.50", "N -0.55 1.77 -0.10", "N -1.80 -0.41 -0.10", "N -0.34 0.20 -1.80", "Al 1.34 -0.77 -1.76", "Al 1.27 -2.46 0.54", "Al 2.77 0.13 0.55", "N -0.35 0.20 2.66", "Al -0.34 2.10 -2.05", "Al -1.98 -0.76 -2.06", "Al -0.34 0.20 -5.13"]}, {"method": "HSE06", "charge": 1, "stable_for_fermi_levels_eV": null, "net_spin_μB": 1, "structure": "One C lies between the sites, with 2 N at 1.34 to 1.44 Å and 1 Al at 2.15 Å. A 4-fold site of Al is empty, 1.11 Å from the C. A 4-fold site of N is empty, 2.76 Å from the C. The two empty sites are 1.90 Å apart. Of the host's other atoms, these have drawn together: N–Al from 3.08 to 2.15 Å. Of the host's other atoms, these have drawn apart: Al–N from 1.90 to 2.87 Å. Its largest moments, in μB, are 0.24 on Al, 0.22 on Al and 0.13 on Al.", "energy_eV": {"HSE06": 681.629}, "of_which_Kumagai_Oba_correction_eV": 0.113}, {"method": "HSE06", "charge": 0, "stable_for_fermi_levels_eV": null, "net_spin_μB": 0, "structure": "One C lies between the sites, with 2 N at 1.34 to 1.46 Å and 1 Al at 2.11 Å. A 4-fold site of Al is empty, 1.15 Å from the C. A 4-fold site of N is empty, 2.82 Å from the C. The two empty sites are 1.90 Å apart. Of the host's other atoms, these have drawn together: N–Al from 3.08 to 2.20 Å. Of the host's other atoms, these have drawn apart: Al–N from 1.90 to 2.81 Å.", "energy_eV": {"HSE06": 683.638}, "of_which_Kumagai_Oba_correction_eV": 0}, {"method": "HSE06", "charge": -1, "stable_for_fermi_levels_eV": null, "net_spin_μB": 1, "structure": "One C lies on a 4-fold site of N, with 3 Al at 1.93 to 1.94 Å. A 4-fold site of Al is empty, 2.06 Å from the C. Its largest moments, in μB, are 0.80 on N.", "energy_eV": {"HSE06": 686.407}, "of_which_Kumagai_Oba_correction_eV": 0.312}, {"method": "HSE06", "charge": -2, "stable_for_fermi_levels_eV": [2.64, 3.17], "net_spin_μB": 0, "structure": "One C lies on a 4-fold site of N, with 3 Al at 1.93 Å. A 4-fold site of Al is empty, 2.06 Å from the C.", "energy_eV": {"HSE06": 688.811}, "of_which_Kumagai_Oba_correction_eV": 1.023, "nearest_atoms": ["C 0.00 0.00 1.03", "Al -1.64 0.95 1.39", "Al 1.64 0.95 1.39", "Al 0.00 -1.90 1.39", "N 1.71 0.99 -1.61", "N -1.71 1.00 -1.61", "N 0.00 -1.99 -1.61"], "next_state_found": {"method": "HSE06", "higher_by_eV": {"HSE06": 0.04}, "net_spin_μB": 0, "structure": "One C lies on a 4-fold site of N, with 3 Al at 1.94 to 1.96 Å. A 4-fold site of Al is empty, 2.06 Å from the C."}}, {"method": "HSE06", "charge": -3, "stable_for_fermi_levels_eV": [3.17, 4.71], "net_spin_μB": 1, "structure": "One C lies on a 4-fold site of N, with 3 Al at 1.88 to 1.90 Å. A 4-fold site of Al is empty, 1.98 Å from the C. Its largest moments, in μB, are 0.77 on C.", "energy_eV": {"HSE06": 691.984}, "of_which_Kumagai_Oba_correction_eV": 2.1, "nearest_atoms": ["C -0.82 -0.48 -0.29", "Al -0.69 -2.24 0.33", "Al -2.28 0.53 0.34", "Al -0.70 -0.40 -2.19", "N 2.55 -0.54 -0.34", "N 0.81 2.48 -0.34", "N 0.81 0.47 2.63"], "next_state_found": {"method": "HSE06", "higher_by_eV": {"HSE06": 0.11}, "net_spin_μB": 1, "structure": "One C lies on a 4-fold site of N, with 3 Al at 1.87 to 1.88 Å. A 4-fold site of Al is empty, 2.12 Å from the C. Its largest moments, in μB, are 0.74 on C."}}, {"method": "HSE06", "charge": -4, "stable_for_fermi_levels_eV": [4.71, 5.6], "net_spin_μB": 0, "structure": "One C lies on a 4-fold site of N, with 4 Al at 1.88 to 2.00 Å. A 4-fold site of Al is empty, 1.89 Å from the C. Of the host's other atoms, these have drawn together: N–Al from 3.08 to 2.17 Å, Al–Al from 3.07 to 2.56 Å and Al–Al from 3.07 to 2.56 Å. Of the host's other atoms, these have drawn apart: Al–N from 1.90 to 3.16 Å.", "energy_eV": {"HSE06": 696.696}, "of_which_Kumagai_Oba_correction_eV": 3.489, "nearest_atoms": ["C -0.80 -0.46 -0.20", "Al -0.76 -2.31 0.14", "Al -2.37 0.50 0.14", "Al -0.70 -0.40 -2.11", "Al -0.62 -0.36 1.80", "N 2.54 -0.55 -0.44", "N 0.80 2.49 -0.44", "N 0.78 0.45 2.63"], "next_state_found": {"method": "HSE06", "higher_by_eV": {"HSE06": 0.22}, "net_spin_μB": 0, "structure": "One C lies 0.46 Å from a 4-fold site of N, with 4 Al at 1.83 to 2.07 Å. A 4-fold site of Al is empty, 2.36 Å from the C."}}], "search": {"charges_tried": [-6, -5, -4, -3, -2, -1, 0, 1, 2, 3, 4, 5, 6], "r2SCAN_relaxations_in_the_small_cell": 949, "r2SCAN_relaxations_in_the_main_cell": 89, "HSE06_relaxations": 31}, "host_crystal": {"lattice": "relaxed in r²SCAN", "primitive_cell_Å": ["3.1066 0.0000 0.0000", "-1.5533 2.6904 0.0000", "0.0000 0.0000 4.9785"], "atoms_Å": ["Al 0.0000 1.7936 0.0010", "Al 1.5533 0.8968 2.4902", "N 0.0000 1.7936 1.9008", "N 1.5533 0.8968 4.3900"], "static_permittivity_in_r2SCAN_xx_yy_zz": [7.7, 7.7, 9.1], "supercells": {"small": {"atoms": 72, "nearest_image_Å": 9.6}, "main": {"atoms": 160, "nearest_image_Å": 12.4, "matrix": [[-4, 0, 0], [1, -2, 2], [2, 5, 0]], "k_point": [0.188, 0.145, 0.25]}, "large": {"atoms": 320, "nearest_image_Å": 15.9}}}, "notes_on_the_results": {"notes_with_values_in_HSE06_unless_they_name_another_method": ["C_N–v_Al(+5) is metastable: in r²SCAN the same atoms are 0.60 eV lower as another defect, which isn't counted and wasn't itself searched. There: One C lies 0.90 Å from a 4-fold site of Al, with 2 N at 1.24 Å. A 4-fold site of N is empty, 2.54 Å from the C. Of the host's other atoms, these have drawn together: Al–N from 3.08 to 2.19 Å. Its largest moments, in μB, are 0.76 on N.", "C_N–v_Al(+5) has a charge correction of 4.1 eV, so its energy is less sure.", "C_N–v_Al(+5) fits a point charge poorly, so its correction may be off by 0.3 eV, by a rough estimate.", "C_N–v_Al(+4) is metastable: in r²SCAN the same atoms are 2.63 eV lower as another defect, which isn't counted and wasn't itself searched. There: One C lies 0.54 Å from a 4-fold site of Al, with 3 N at 1.41 to 1.42 Å. A 4-fold site of N is empty, 2.43 Å from the C. Of the host's other atoms, these have drawn together: Al–N from 3.08 to 2.21 Å.", "C_N–v_Al(+4) has a charge correction of 2.6 eV, so its energy is less sure.", "C_N–v_Al(+4) fits a point charge poorly, so its correction may be off by 0.3 eV, by a rough estimate.", "C_N–v_Al(+3) is metastable: in r²SCAN the same atoms are 2.66 eV lower as another defect, which isn't counted and wasn't itself searched. There: One C lies 0.55 Å from a 4-fold site of Al, with 3 N at 1.41 to 1.42 Å. A 4-fold site of N is empty, 2.44 Å from the C. Its largest moments, in μB, are 0.25 on Al, 0.24 on Al and 0.14 on Al.", "C_N–v_Al(+3) fits a point charge poorly, so its correction may be off by 0.3 eV, by a rough estimate.", "C_N–v_Al(+2) is metastable: in r²SCAN the same atoms are 2.50 eV lower as another defect, which isn't counted and wasn't itself searched. There: One C lies 0.55 Å from a 4-fold site of Al, with 3 N at 1.41 to 1.42 Å. A 4-fold site of N is empty, 2.44 Å from the C.", "C_N–v_Al(+2) fits a point charge poorly, so its correction may be off by 0.2 eV, by a rough estimate.", "C_N–v_Al(0) is metastable: in r²SCAN the same atoms are 0.84 eV lower as another defect, which isn't counted and wasn't itself searched. There: One C lies 0.94 Å from a 4-fold site of Al, with 2 N at 1.42 Å and 2 Al at 2.33 Å. A 4-fold site of N is empty, 2.13 Å from the C.", "C_N–v_Al(-4) has a charge correction of 3.5 eV, so its energy is less sure.", "C_N–v_Al(-4) fits a point charge poorly, so its correction may be off by 0.2 eV, by a rough estimate.", "In r²SCAN, at some Fermi levels, the atoms of C_N–v_Al are lower as another defect of charge +3, which isn't counted. There: One C lies 0.55 Å from a 4-fold site of Al, with 3 N at 1.41 to 1.42 Å. A 4-fold site of N is empty, 2.44 Å from the C. Its largest moments, in μB, are 0.25 on Al, 0.24 on Al and 0.14 on Al.", "C_N(+5) has a charge correction of 4.5 eV, so its energy is less sure.", "C_N(+5) fits a point charge poorly, so its correction may be off by 0.3 eV, by a rough estimate.", "C_N(+4) has a charge correction of 2.9 eV, so its energy is less sure.", "C_N(+4) fits a point charge poorly, so its correction may be off by 0.2 eV, by a rough estimate.", "v_Al(+1) has another spin within 0.1 eV, so its spin is undecided.", "In r²SCAN, at some Fermi levels, the atoms of v_Al are lower as another defect of charge +3, which isn't counted. There: One N lies on a 4-fold site of Al, with 3 N at 1.57 to 1.58 Å. A 4-fold site of N is empty, 2.01 Å from the N. Of the host's other atoms, these have drawn together: Al–N from 3.08 to 2.26 Å."]}, "run_times": ["search of many r²SCAN relaxations, four at a time, in the small cell, 18 runs (71 to 72 atoms): 273 to 3,061 s each on 16 vCPUs (AMD EPYC).", "r²SCAN relaxation, in the main cell, 96 runs: 26 to 208 s each on 8 vCPUs (AMD EPYC, Intel Xeon).", "HSE06 band edges, in the primitive cell (4 atoms): 8 s on 32 vCPUs (AMD EPYC).", "r²SCAN band edges, in the primitive cell, 2 runs (4 atoms): 6 to 10 s each on 32 vCPUs (AMD EPYC).", "HSE06 relaxation, in the main cell, 32 runs: 5 to 14 s each on one H100.", "r²SCAN relaxation, in the large cell: 29 s on 32 vCPUs (AMD EPYC).", "r²SCAN relaxation, in the large cell, 7 runs: 5 to 7 s each on one H100.", "PBE0 relaxation, in the main cell, 8 runs: 4 to 8 s each on one H100.", "PBE0 band edges, in the primitive cell (4 atoms): 9 s on 32 vCPUs (AMD EPYC)."]}